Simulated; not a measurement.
{"formula": "Ti2Au3Zn3", "space_group": "R3m", "property": "Mössbauer parameters", "of": {"nucleus": "197Au"}, "method": {"name": "r²SCAN", "program": "dft", "known_error": "Those of linear gold(I) were 11 to 38% too small, and those of square-planar gold(III) up to 1.9 mm/s off, most of all where the measured one is near zero."}, "notes": ["Spin–orbit coupling is left out, which can move the gradients at and beside Au. In our tests it moved some heavy elements' by next to nothing, and Bi's in Bi₂Se₃ by over half.", "The line was fitted to shifts from −1.47 to +2.45 mm/s, so one outside that range may be further off."], "structure": {"cell": {"a": 4.468, "c": 21.948}, "sites": [["Ti", "3a", 0, 0, 0], ["Ti", "3a", 0, 0, 0.4982], ["Au", "3a", 0, 0, 0.1248], ["Au", "3a", 0, 0, 0.3696], ["Au", "3a", 0, 0, 0.8787], ["Zn", "3a", 0, 0, 0.249], ["Zn", "3a", 0, 0, 0.6232], ["Zn", "3a", 0, 0, 0.7477]], "relaxed_in": "r²SCAN", "starting_structure": "a calculated one from the Alexandria database"}, "values": {"sites": {"Au1": {"isomer_shift_mm_per_s": null, "quadrupole_splitting_mm_per_s": -0.1, "Vzz_1e21_V_per_m2": -0.9, "asymmetry": 0, "Vzz_axis": "along c (along its bonds to Ti and Zn)"}, "Au2": {"isomer_shift_mm_per_s": null, "quadrupole_splitting_mm_per_s": -0.43, "Vzz_1e21_V_per_m2": -4.07, "asymmetry": 0, "Vzz_axis": "along c (along its bonds to Ti and Zn)"}, "Au3": {"isomer_shift_mm_per_s": null, "quadrupole_splitting_mm_per_s": 0.87, "Vzz_1e21_V_per_m2": 8.24, "asymmetry": 0, "Vzz_axis": "along c (along its bonds to Ti and Zn)"}}}, "ground_state": {"method": "r²SCAN", "program": "dft", "energy_above_hull_meV_per_atom": 30, "magnetic_order": "none"}, "notes_on_the_results": {"notes": ["The parameters are for atoms at rest. Velocities are for the γ ray of 77.3 keV. The splitting has the sign of eQVzz, for the ground level's tabulated quadrupole moment Q of +547 mb (Stone, IAEA, INDC(NDS)-0833, 2021). A site's number counts its element's sites in the structure's order.", "At Au1 the isomer shift comes out as +4.36 mm/s.", "At Au2 the isomer shift comes out as +4.42 mm/s.", "At Au3 the isomer shift comes out as +4.32 mm/s.", "By Löwdin's projections in the DFT code, Au1's d orbitals hold 9.65 electrons, and dxy + dx²−y² − (dxz + dyz)/2 − dz² is −0.01, with z along the axis of Vzz; Au2's d orbitals hold 9.62 electrons, and dxy + dx²−y² − (dxz + dyz)/2 − dz² is −0.02, with z along the axis of Vzz; Au3's d orbitals hold 9.63 electrons, and dxy + dx²−y² − (dxz + dyz)/2 − dz² is +0.02, with z along the axis of Vzz. These counts move charge from anions to cations, so they compare only between sites with like neighbours, and to about 0.03 electron. A positive imbalance makes Vzz more positive, but uneven p orbitals, which aren't counted, often outweigh it.", "The isomer shift is against a source in Pt, from the density at the nucleus by a straight line that is fitted to the measured shifts of 12 sites. It misses those by nearly a fifth of their range, so the shift isn't given as a value."]}, "run_times": {"this_property": ["r²SCAN single point with electric field gradients (8 atoms, 2,916 k-points): 2.9 min on 4 vCPUs (Intel Xeon).", "r²SCAN single point with electric field gradients on a coarser k-mesh as a check (8 atoms, 1,372 k-points): 85 s on 4 vCPUs (Intel Xeon).", "r²SCAN single point (8 atoms, 864 k-points): 43 s on 4 vCPUs (AMD EPYC).", "Together these used 20 vCPU-minutes."]}}